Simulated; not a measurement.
{"formula": "Ac5Ta2O12", "space_group": "C2/m", "property": "band gap", "method": {"name": "HSE06, without phonons or spin–orbit coupling", "program": "dft", "known_error": "We have no test on such magnets, and in our tests on 44 magnetic insulators of 3d metals HSE06 missed the measured gap by 0.7 eV on average."}, "notes": ["Whether the gap is direct is judged in the zone of the magnetic cell, which is twice as large as the crystal's primitive cell and folds its bands.", "Spin–orbit coupling, which is left out, may change this gap.", "An atomic sphere holds only a third to three quarters of a 4d or 5d ion's spin.", "The remaining notes are on the crystal's structure and ground state.", "r²SCAN can choose the wrong magnetic order, or give one to a crystal that really has none."], "values": {"band_gap_eV": 1.73, "gap_type": "indirect", "least_direct_gap_eV": 1.76, "band_gap_with_spin_orbit_eV": null, "sizes_of_the_largest_moments_within_atomic_spheres_μB": {"Ta": 0.17}}, "structure": {"cell": {"a": 13.351, "b": 6.249, "c": 8.116, "beta": 107.32}, "sites": [["Ac", "2a", 0, 0, 0], ["Ac", "4i", 0.3079, 0, 0.6661], ["Ac", "4i", 0.3111, 0, 0.1429], ["Ta", "4h", 0, 0.233, 0.5], ["O", "4i", 0.0016, 0, 0.6779], ["O", "4i", 0.4985, 0, 0.6628], ["O", "8j", 0.1535, 0.259, 0.5749], ["O", "8j", 0.1564, 0.2494, 0.0805]], "relaxed_in": "r²SCAN", "starting_structure": "a calculated one from the Alexandria database"}, "ground_state": {"method": "r²SCAN", "program": "dft", "energy_above_hull_meV_per_atom": 38, "band_gap_eV": 0.97, "band_gap_with_spin_orbit_eV": 0.95, "magnetic_order": "antiferromagnetic"}, "notes_on_the_results": {"notes": ["HSE06 with spin–orbit coupling isn't set up here for magnets. The change that the coupling makes in r²SCAN would leave a gap of 1.71 eV, but what it does to this partly filled shell there needn't hold in HSE06."]}, "run_times": {"this_property": ["HSE06 single point with band energies (38 atoms, 8 k-points, bands at 3 k-points, spin-polarised): 2.3 min on 32 vCPUs (Intel Xeon)."]}}